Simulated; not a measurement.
{"formula": "Ba5P3H", "space_group": "P6_3/mcm", "property": "spin–orbit splittings at the band edges", "method": {"name": "r²SCAN with spin–orbit coupling", "program": "dft", "known_error": "In our tests on 11 semiconductors with no atom heavier than tellurium, r²SCAN's split-off energies were typically 5% under the measured ones (in Carrier and Wei, arXiv:cond-mat/0403409), while its gaps are usually too narrow, and its spin splittings have had only one test against measurement (Sakano et al., arXiv:1205.3005)."}, "notes": ["The bands, and so the gap, were made self-consistent with spin–orbit coupling, with no atom moved.", "The crystal has an inversion, which with time reversal keeps every level twofold, so no band's spins are split."], "caution": "The crystal's structure or ground state is in some doubt; see the notes after the results.", "values": {"r²SCAN_gap_without_the_coupling_eV": 0.99, "r²SCAN_gap_with_the_coupling_eV": 1.0, "valence_top_at": "Γ", "conduction_bottom_at": "Γ", "valence_spin_splitting_meV": 0, "valence_spin_splitting_coefficient_α_eV_Å": 0, "conduction_spin_splitting_meV": 0, "conduction_spin_splitting_coefficient_α_eV_Å": 0}, "structure": {"cell": {"a": 9.232, "c": 7.419}, "sites": [["Ba", "4d", "1/3", "2/3", 0], ["Ba", "6g", 0.2522, 0, 0.25], ["P", "6g", 0.6062, 0, 0.25], ["H", "2b", 0, 0, 0]], "relaxed_in": "r²SCAN+rVV10", "starting_structure": "a guess, made by putting other elements into another crystal's structure, and relaxing or resizing it with learned potentials"}, "ground_state": {"method": "r²SCAN+rVV10", "program": "dft", "energy_above_hull_meV_per_atom": 0, "magnetic_order": "none"}, "notes_on_the_results": {"notes": ["Without the coupling, neither edge is a threefold level that lies clear of the other bands, so no split-off energy is given.", "The remaining notes are on the crystal's structure and ground state.", "At its size, the gap in r²SCAN+rVV10 is typically 20 to 40% too narrow, by our tests, and can be under half the real one."]}, "run_times": {"this_property": ["r²SCAN single point, 2 runs (18 atoms): 16 s (3×3×3 k-mesh) and 16 s (80 k-points) on 4 vCPUs (Intel Xeon).", "r²SCAN single point with band energies (18 atoms, 80 k-points, bands at 35 k-points): 7 s on 16 vCPUs (AMD EPYC).", "r²SCAN single point with band energies (18 atoms, 80 k-points, bands at 3 k-points): 23 s on 4 vCPUs (Intel Xeon).", "r²SCAN+SOC single point with band energies (18 atoms, 36 k-points, with a search for the band edges over many further k-points): 14 s on 16 vCPUs (AMD EPYC).", "Together these used 9.3 vCPU-minutes."]}}